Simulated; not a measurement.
{"formula": "TiMnCoSi", "space_group": "F-43m", "property": "band gap", "method": {"name": "HSE06, without phonons or spin–orbit coupling, but for the values that name the coupling", "program": "dft", "known_error": "In our tests on eight compounds of Cr, Fe, Co or Ni without moments, HSE06's gap was always wider than the measured one, by 0.5 to 2.3 eV, about as much as it lay above plain r²SCAN's."}, "notes": ["The remaining notes are on the crystal's structure and ground state.", "r²SCAN puts the magnetic metals Cr, Fe and Co too low in energy beside many of their compounds, so one that has been made can seem unstable, most of all where that element is among its competing phases."], "structure": {"cell": {"a": 5.677}, "sites": [["Ti", "4a", 0, 0, 0], ["Mn", "4c", 0.25, 0.25, 0.25], ["Co", "4d", 0.75, 0.75, 0.75], ["Si", "4b", 0.5, 0.5, 0.5]], "relaxed_in": "r²SCAN", "starting_structure": "a calculated one from the Open Quantum Materials Database"}, "values": {"band_gap_eV": 1.53, "gap_type": "indirect", "valence_top_at": "Γ", "conduction_bottom_at": "X", "least_direct_gap_eV": 1.76, "least_direct_gap_at": "Γ", "band_gap_with_spin_orbit_eV": 1.52}, "ground_state": {"method": "r²SCAN", "program": "dft", "energy_above_hull_meV_per_atom": 65, "band_gap_eV": 0.61, "magnetic_order": "none"}, "notes_on_the_results": {"notes": ["The gap with spin–orbit coupling is HSE06's, less the 0.01 eV that the coupling takes from the gap in r²SCAN on this structure."]}, "run_times": {"this_property": ["HSE06 single point with band energies (4 atoms, 7×7×7 k-mesh, bands at 5 k-points): 18 s on 16 vCPUs (AMD EPYC).", "r²SCAN+SOC single point with band energies (4 atoms, 7×7×7 k-mesh, with a search for the band edges over many further k-points): 9 s on 4 vCPUs (AMD EPYC).", "Together these used 5.4 vCPU-minutes.", "Of these, the runs added for a study of the band edges with spin–orbit coupling (methods run: r²SCAN+SOC) used 36 vCPU-seconds.", "A calculation may also rest on runs that weren't added for it."]}}